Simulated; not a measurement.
{"formula": "Gd2UO6", "space_group": "Immm", "property": "orbital make-up of the electronic states", "method": {"name": "r²SCAN, with Löwdin's projections of the states", "program": "our DFT code", "known_error": "In our tests on 61 crystals, our DFT code and VASP agreed within 0.05 eV on a centre and 1 point on a share nine times in ten, but another choice of orbitals often changes a share by 10 to 60% of itself, and typically moves a centre by 0.1 eV, or by 0.3 for an early metal's d and 0.7 for a metal's p."}, "notes": ["Our DFT code projects the states on free atoms' orbitals, made orthogonal by Löwdin's method, and our own script averages over energy, so counts and shares are approximate.", "A shell's centre is the mean energy of the middle 80% of its filled states, over all its element's atoms, and its marks are the means around their 10% and 90% points. Its count includes its share of the bonds, so a formally empty shell has one too.", "What a shell has below the lowest energy that is counted, as in the 2s bands of N, O and F, is left out, so its count can be short.", "r²SCAN puts Gd's filled 4f states about 3 eV too high, and its empty ones too low.", "Energies are from the valence-band top, and states are counted down to −12 eV. A shell may have gaps between its marks, so its centre is a mean and needn't be a level. Weight in a distant band can pull a mark far out, and the centre too.", "In reality the 5f states of U are much changed by spin–orbit coupling and by correlation, which are left out, so their figures are only a rough guide.", "The shares of the highest filled and the lowest empty state are means over any states that are degenerate with them. Those within 0.3 eV can differ, since a flatter band nearby can outweigh that state.", "The rest of the states lies in shells that aren't named, such as most elements' outer s, or in no orbital, as between the atoms. Most metals' empty p shells aren't projected on, so their neighbours' counts and shares take in part of that weight.", "The d shells of Gd and U are wide enough to take in part of the neighbours' states, so their weight in the filled states can be too high.", "These states are calculated without spin–orbit coupling, which would split Gd 4f.", "The remaining notes are on the crystal's structure and ground state.", "The gap in r²SCAN is typically 20 to 30% too narrow, by our tests.", "r²SCAN can choose the wrong magnetic order, or give one to a crystal that really has none."], "values": {"filled_shells": {"Gd 5d": {"electrons_per_atom": 1.1, "centre_eV": -2.93, "lower_mark_eV": -4.2, "upper_mark_eV": -1.2}, "Gd 4f": {"electrons_per_atom": 7.1, "centre_eV": -2.25, "lower_mark_eV": -2.7, "upper_mark_eV": -1.5}, "U 6d": {"electrons_per_atom": 1.5, "centre_eV": -3.79, "lower_mark_eV": -4.5, "upper_mark_eV": -2.1}, "U 5f": {"electrons_per_atom": 2.4, "centre_eV": -2.01, "lower_mark_eV": -3.4, "upper_mark_eV": -0.9}, "O 2p": {"electrons_per_atom": 4.7, "centre_eV": -2.28, "lower_mark_eV": -4.1, "upper_mark_eV": -0.7}}, "shares_within_0.3_eV_of_the_valence_band_top_percent": {"O 2p": 81, "Gd 4f": 14, "Gd 5d": 1, "U 5f": 1, "the rest": 2}, "shares_within_0.3_eV_of_the_conduction_band_bottom_percent": {"U 5f": 94, "O 2p": 3, "Gd 5d": 1, "the rest": 1}, "shares_of_the_highest_filled_state_percent": {"O 2p": 85, "Gd 4f": 13, "U 5f": 1, "the rest": 1}, "shares_of_the_lowest_empty_state_percent": {"U 5f": 96, "O 2p": 1, "Gd 5d": 1, "the rest": 1}}, "structure": {"cell": {"a": 3.853, "b": 5.389, "c": 11.17}, "sites": [["Gd", "4i", 0, 0, 0.3342], ["U", "2a", 0, 0, 0], ["O", "4h", 0, 0.2706, 0.5], ["O", "8l", 0, 0.2388, 0.1544]], "relaxed_in": "r²SCAN", "starting_structure": "a calculated one, made by putting other elements into a structure from the Materials Project or the Crystallography Open Database and relaxing it with the learned potential PET-OMat"}, "ground_state": {"method": "r²SCAN", "program": "our DFT code", "energy_above_hull_meV_per_atom": 0, "magnetic_order": "antiferromagnetic"}, "run_times": {"this_property": ["Our DFT code, r²SCAN single point with density of states (9 atoms, 7×7×7 k-mesh, 15×15×15 k-mesh for the density of states, spin-polarised): 1.9 min on 16 vCPUs (Intel Xeon)."]}}